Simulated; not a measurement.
{"formula": "ScTaO4", "space_group": "P2/c", "property": "barrier to an ion's migration", "of": {"ion": "O", "charge": -2, "mechanism": "vacancy", "path": "the easiest"}, "method": {"name": "HSE06 in a supercell, on paths from nudged elastic bands in the learned potential PET-MAD", "program": "The DFT code, with UPET 0.3.1 and ASE 3.30 for the paths", "known_error": "In our tests on 21 barriers of charged defects in insulators, nearly all of them vacancies, HSE06 missed the measured one by 0.16 eV on average and was too low in 17, where r²SCAN missed by 0.13 eV."}, "notes": ["The barrier is the least energy, above the lowest form of one isolated vacancy, at which the hops that were found join into an endless path. The energy to make the vacancy, its binding to other defects, and zero-point motion are left out.", "The supercell has 48 atoms and repeats every 9.0 Å, with the crystal's lattice held. The vacancy is made by removing O²⁻, against a uniform background charge, so no polaron goes with it. The lattice is r²SCAN's, and HSE06's own could give another barrier. The potential has no notion of charge, so its own energies may be those of another charge.", "The potential's own values come from structures that the learned potential PET-MAD relaxed and DFT didn't. The potential was trained on r²SCAN, and has no notion of charge.", "HSE06 samples the supercell's whole zone with one special k-point.", "An element's sites are numbered in the order in which the structure lists them.", "Fixed settings of the search for hops, unless a run says otherwise: BFGS relaxes the defect's forms to 0.015 eV/Å or for 150 steps, whichever comes first. A band starts with 5 to 9 images between its ends, and has springs of 1 eV/Å² and the improved tangent. FIRE moves it to 0.3 eV/Å or for 25 steps, and then, with its top image climbing and looser limits for the others, to 0.04 eV/Å or for 80 steps. A band that passes a resting place is split there. A top image that hasn't settled is then moved on its own, by BFGS. A hop is given up if its ends relax to other places, if over 0.12 eV/Å is left on its top image, or if an atom jumps over 2.2 Å between images. In a larger cell BFGS relaxes each form and saddle to 0.01 eV/Å or for 110 steps, with a saddle kept from moving along its band. Any band still running 120 minutes into the search is stopped, and so is any relaxation at 180 minutes.", "Fixed settings of DFT's correction of a hop: it takes up to 10 quasi-Newton steps, which start from the potential's force constants and move no atom over 0.2 Å. They end once the next is predicted to change the energy by under 0.02 eV, or 0.06 after the last that is allowed, and that change is added. A saddle whose first forces reach 0.15 eV/Å (rms) is also tested by a step off it, if any step is left. HSE06 takes its own such steps after the semilocal functional's, from that one's geometry and force constants wherever it has settled the cell.", "The values leave out spin–orbit coupling.", "The remaining notes are on the crystal's structure and ground state.", "In a wide-gap oxide of Ti, V, Nb, Ta, Mo or W, the gap in r²SCAN is typically 0 to 15% below the measured edge of absorption, by our tests."], "caution": "Some of these results are doubtful; see the notes after them.", "values": {"barrier_eV": 1.21, "path_crosses_the_crystal": "along c", "hops_calculated_in_DFT": [{"between": "O2 and O1", "length_Å": 2.88, "saddle_above_the_lowest_form_eV": 1.12}, {"between": "O2 and O2", "length_Å": 2.83, "direction": "in the bc plane", "saddle_above_the_lowest_form_eV": 1.21}, {"between": "O2 and O1", "length_Å": 2.81, "saddle_above_the_lowest_form_eV": 1.31}, {"between": "O2 and O2", "length_Å": 2.79, "direction": "in the ac plane", "saddle_above_the_lowest_form_eV": 1.51}, {"between": "O1 and O1", "length_Å": 2.88, "direction": "along ⟨012⟩", "saddle_above_the_lowest_form_eV": 1.59}, {"between": "O2 and O1", "length_Å": 2.93, "saddle_above_the_lowest_form_eV": 1.6}, {"between": "O2 and O1", "length_Å": 2.91, "saddle_above_the_lowest_form_eV": 1.75}], "energy_above_the_lowest_form_eV": {"O2": 0.0, "O1": 0.21}, "neighbours_of_the_moving_ion": {"at_the_limiting_saddle": "1 Ta at 1.86 Å and 1 Sc at 2.02 Å", "nearest_other_atom_there": "O at 2.50 Å", "nearest_Ta_there_had_they_not_moved": "1.73 Å", "nearest_Ta_when_it_is_on_its_lattice_site": "2 at 1.98 to 2.14 Å"}, "by_the_learned_potential_alone": {"barrier_without_size_correction_eV": 1.32, "energies_along_the_limiting_hop_without_size_correction_eV": [0.0, 0.19, 1.03, 1.32, 0.93, 0.35, 0.04], "limiting_hop_bows_by_Å": 0.2}}, "structure": {"cell": {"a": 4.807, "b": 5.69, "c": 5.11, "beta": 91.42}, "sites": [["Sc", "2e", 0, 0.1771, 0.25], ["Ta", "2f", 0.5, 0.6778, 0.25], ["O", "4g", 0.2358, 0.1159, 0.5944], ["O", "4g", 0.2824, 0.3932, 0.0646]], "relaxed_in": "r²SCAN", "starting_structure": "a calculated one from the Materials Project"}, "ground_state": {"method": "r²SCAN", "program": "dft", "energy_above_hull_meV_per_atom": 0, "magnetic_order": "none"}, "notes_on_the_results": {"notes": ["As the potential relaxes it in this supercell, without DFT, the vacancy is lowest at O2. It is 0.31 eV higher at O1.", "The barrier isn't corrected for the strain between the defect and its periodic copies, which is often worth 0.1 eV. The potential's correction, from a cell of 288 atoms (15.3 Å), wasn't applied, since its energies, on structures that it relaxed and DFT didn't, shift there against each other by up to 0.48 eV, which is more than strain would explain, so the cell's size may matter more than usual. By a sum over point charges, the charge's interaction with its copies makes the barrier too high by about 0.8 eV divided by the static permittivity, which wasn't calculated.", "For comparison, r²SCAN by the DFT code puts the limiting saddle 1.18 eV above the same form of the vacancy, in the same supercell, where HSE06 has 1.21.", "On the vacancy as r²SCAN had relaxed it, HSE06 found forces of 0.14 eV/Å (rms), and took 1 step, which moved atoms by up to 0.03 Å. On the saddle as r²SCAN had relaxed it, HSE06 found forces of 0.11 eV/Å (rms), and took 1 step, which moved atoms by up to 0.03 Å.", "HSE06's barrier was sought only for the easiest path. In the semilocal functional, the easiest path takes 1.18 eV, and joining hops into one network in all three directions takes 1.81 eV, by a calculation that rests partly on structures which only the potential relaxed.", "In the supercell the potential has 1.32 eV for the saddle that limits its own easiest path, and on the same structures, with no atom moved, a second potential, PET-OMat, has 1.85 eV.", "The search follows a limited number of forms and hops, and can miss a lower path. Of 18 candidate hops, 11 were followed to a saddle.", "The remaining notes are on the crystal's structure and ground state.", "Learned potentials relaxed some other structures of this formula and put them higher, and DFT didn't calculate them, so one may still be lower."]}, "run_times": {"this_property": ["HSE06 single point, 19 runs: from 15 s (12 atoms, 24 k-points) to 42 s (47 atoms, 1 k-point, charged cell) on 16 vCPUs (AMD EPYC), summing to 11 min.", "r²SCAN single point, 35 runs: from 3 s (12 atoms, 24 k-points) to 22 s (47 atoms, 1 k-point, charged cell) on 4 vCPUs (AMD EPYC), summing to 8.3 min.", "The learned potential PET-MAD, relaxations and nudged elastic bands for a vacancy's hops (47 atoms, at least 11 paths, minima and saddles relaxed again with 287 atoms): 6.3 min on 16 vCPUs (AMD EPYC).", "The learned potential PET-MAD, finite-difference Hessian to precondition DFT's steps, 9 runs (47 atoms): 27 to 35 s each on 4 vCPUs (Intel Xeon), summing to 4.5 min.", "Together these used 5.5 vCPU-hours."]}}